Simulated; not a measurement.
{"step": "Ir(Me-amd)* + O* → Ir(CH3NC(CH3)NCH2)* + OH*", "abbreviations": {"Me-amd": "N,N'-dimethylacetamidinate, C4H9N2"}, "face": "Ir(111)", "about": "Part of a network of reactions for the thermal atomic layer deposition of Ir on itself. The slab was cut from the crystal at rev-vdW-DF2's lattice (a = 3.859 Å), and is 11.1 Å thick, with its lowest 67% of atoms held. In rev-vdW-DF2's tests of this slab with Cl, CO and an adatom, a finer k-mesh than the energies' moved an energy of adsorption by up to 0.02 eV (1.0%), a wider cell (where the site was the same) by 0.05 eV (2.3%), and more held layers by 0.06 eV (2.9%), where the percentages are of those energies' mean size.", "method": "Plane-wave PAW DFT in our DFT code. rev-vdW-DF2 made the structures and vibrations, from starts that learned potentials proposed, and r²SCAN+rVV10, optB88-vdW and RPBE are single points on those structures. optB88-vdW is close kin to rev-vdW-DF2, so their agreement shows little, and RPBE has no dispersion, so it binds large fragments too weakly. A star marks what is adsorbed. Each fragment is alone in its cell on a clean face, where a film that grows is crowded and rough. Energies are electronic, with no zero-point energy unless they say so. The slab is Ir96, with its lowest 64 atoms held, in a cell of 1.03 nm² by 30 Å, with a dipole correction. Its k-mesh is 2×2 shifted for structures and 3×3 shifted for energies, which are extrapolated from a Gaussian smearing of 0.2 eV. Each energy had a search for lower electronic states. rev-vdW-DF2's also tested for a magnet, and the other methods have spin only where it found one. Wavenumbers are with the slab held still, so by the reduced mass the stretch of a bond to one of its atoms is too low, by up to about half where that atom is much the lighter. Reactants and products are each at their lowest found, and apart, from runs that aren't among those timed here. Atoms count as bonded within 1.22 times the sum of their covalent radii plus 0.1 Å, and hollows of different stacking aren't told apart.", "search": "The learned potential PET-MAD began 18 scans and 40 guesses with the bonds half made, and refined the lowest, which it also tried at 24 other places. Another learned potential climbed from 32 copies of the lowest tops. DFT tried 3 of the lowest paths, and a lower one may exist. Moves between sites and conformers are taken to be faster than the step. One calculator jumped between all these structures, which is the likely cause of any warning on its trajectory's energy.", "known_errors": ["Against 15 barriers of small molecules on Ru, Rh, Ir and NiAl, derived from measurements (three are those of functionals that match molecular beams, one of them RPBE), the mean absolute error was 0.41 eV (46% of the mean size) in rev-vdW-DF2, 0.50 (55%) in r²SCAN+rVV10, 0.35 (39%) in optB88-vdW and 0.16 (18%) in RPBE. On average rev-vdW-DF2 put the 7 from the gas 0.56 eV (77%) too low, the 5 splittings on the surface 0.29 eV (31%) too low and the 3 recombinations 0.28 eV (22%) too high. In rev-vdW-DF2, 29 differences between them of over 0.2 eV (0.87 on average) were 58% off, and 86% had the right sign. So rev-vdW-DF2 missed our pass mark (0.2 eV and 25%, with differences under 50% off and 85% right in sign). RPBE met it. Trends between faces are barely tested. No measured case had a halogen, a precursor or a large ligand, or was on Mo or a silicide.", "In all 26 whole reactions that were checked against tabulated enthalpies (of metal halides, carbonyls and RuO₄), all four methods put the way from the gaseous precursor to the film too far uphill, by a mean 1.6 to 1.9 eV a molecule (47% to 57% of the mean size). Their spread doesn't show this error, and how it's shared among the steps is unknown.", "A random 162 steps were searched again on PET-MAD alone, about three times as hard and from another seed. In rev-vdW-DF2 its top was over 0.1 eV lower (about 14% of a typical barrier) in 24, and that much higher in 11. Only 10 of the lower ones were converged saddles that lead to the products, and those were at most 0.5 eV lower.", "As a test of the program alone, VASP made r²SCAN+rVV10 single points on the same structures for 1099 steps of smaller fragments without spin. Its barriers differed from our DFT code's by a mean 0.004 eV (0.6% of their mean size), and by at most 0.03."], "outcome": "The top is a saddle that was converged on DFT's forces, with a negative curvature along its mode. DFT relaxations from its two sides gave the structures before and after it. Those could stop at 0.05 eV/Å, so either may be a shelf and no true minimum.", "top_above_the_reactants_eV": {"rev-vdW-DF2": 1.33, "r²SCAN+rVV10": 1.45, "optB88-vdW": 1.36, "RPBE": 1.48, "range": "0.15 eV, 11% of their mean size (0.12 eV without RPBE)"}, "reaction_energy_eV": {"rev-vdW-DF2": 0.04, "r²SCAN+rVV10": -0.06, "optB88-vdW": 0.12, "RPBE": 0.46, "range": "0.52 eV, 306% of their mean size (0.18 eV without RPBE)", "signs": "differ"}, "rates": {"about": "By transition-state theory, at kT/h over the highest in free energy of the top and the two sides, with no tunnelling, diffusion or count of equivalent paths. Where two fragments meet, a constant is per site, and is to be multiplied by both coverages. The adsorbate's atoms vibrate harmonically on a rigid slab, with imaginary modes and those under 50 cm⁻¹ raised to that, which understates the entropy of what is loosely bound.", "°C": [200, 300, 400], "forward": {"rev-vdW-DF2_zero_point_change_to_the_top_eV": -0.17, "rev-vdW-DF2_prefactor_over_the_top_at_300_°C_per_s": "3.6e+12", "log10_rate_constant_per_s": {"rev-vdW-DF2": [0.1, 2.3, 3.9], "r²SCAN+rVV10": [-1.2, 1.3, 3.0], "optB88-vdW": [-0.2, 2.0, 3.6], "RPBE": [-1.5, 1.0, 2.8], "range": [1.6, 1.3, 1.1], "range_without_RPBE": [1.3, 1.0, 0.9]}}, "backward": {"rev-vdW-DF2_zero_point_change_to_the_top_eV": -0.17, "rev-vdW-DF2_prefactor_over_the_top_at_300_°C_per_s": "6.6e+13", "log10_rate_constant_per_s": {"rev-vdW-DF2": [1.8, 4.0, 5.5], "r²SCAN+rVV10": [-0.5, 2.1, 3.9], "optB88-vdW": [2.3, 4.4, 5.9], "RPBE": [4.8, 6.5, 7.6], "range": [5.3, 4.4, 3.7], "range_without_RPBE": [2.8, 2.3, 2.0]}}}, "in_rev-vdW-DF2": {"apart": {"Ir(Me-amd)*": "Ir to 3 Ir", "O*": "O to 3 Ir", "Ir(CH3NC(CH3)NCH2)*": "Ir to 3 Ir; C to 1 Ir; N to 1 Ir", "OH*": "O to 2 Ir"}, "along_the_path": {"before": {"eV_against_the_top_on_the_structures_mesh": -1.35, "parting_C2–H3_Å": 1.1, "forming_H3–O17_Å": 2.88, "bonded": "Ir to 3 Ir; O to 3 Ir"}, "top": {"eV_against_the_top_on_the_structures_mesh": 0.0, "parting_C2–H3_Å": 1.54, "forming_H3–O17_Å": 1.11, "bonded": "Ir to 3 Ir; O to 2 Ir"}, "after": {"eV_against_the_top_on_the_structures_mesh": -0.26, "parting_C2–H3_Å": 3.02, "forming_H3–O17_Å": 0.99, "bonded": "Ir to 3 Ir; O to 2 Ir"}}, "at_the_top": {"bonds_to_the_slab_Å": {"Ir1–Ir(s)": [2.48, 2.48, 2.61], "O17–Ir(s)": [2.11, 2.15]}, "own_bonds_Å": {"Ir1–N6": 2.09, "C2–N6": 1.36, "N6–C7": 1.37, "C7–C8": 1.49, "Ir1–N12": 2.04, "C7–N12": 1.33, "N12–C13": 1.45}, "bader_charge_e": -0.28, "bader_charges_e": {"Ir1": 0.39, "C2": 0.33, "N6": -1.1, "C7": 0.94, "C8": 0.02, "N12": -1.06, "C13": 0.34, "O17": -0.91}, "work_function_eV": {"clean": 5.75, "with_it": 3.94}, "d_band_centre_of_the_bonded_atoms_when_clean_eV": -2.13, "largest_move_of_a_slab_atom_Å": 0.12, "wavenumbers_cm-1": "681i 44 50 65 73 103 113 128 136 148 211 228 233 256 301 331 377 398 476 484 552 572 595 781 911 998 1038 1063 1073 1112 1123 1154 1214 1274 1351 1379 1401 1416 1424 1432 1440 1493 1518 2888 2929 2972 2987 2997 3029 3055 3094", "structure_Å": "Ir1 0.00 0.00 1.96; C2 -0.69 2.61 3.59; H3 -1.67 2.89 2.43; H4 0.14 3.24 3.25; H5 -1.32 2.99 4.40; N6 -0.44 1.27 3.56; C7 -1.26 0.32 4.12; C8 -2.42 0.61 5.00; H9 -2.82 -0.30 5.45; H10 -2.14 1.32 5.79; H11 -3.22 1.08 4.40; N12 -0.93 -0.85 3.57; C13 -1.69 -2.07 3.68; H14 -2.56 -2.05 3.01; H15 -2.03 -2.23 4.72; H16 -1.06 -2.92 3.38; O17 -2.37 3.17 1.62; Ir(s) -1.42 -0.67 0.04; Ir(s) 0.06 1.76 0.03; Ir(s) 1.47 -0.66 0.07; Ir(s) -2.72 1.76 0.03; Ir(s) -1.33 4.11 0.03"}}, "run_times": ["a search for a fragment's poses with the learned potential PET-MAD (112 atoms): 1,028 s on 16 vCPUs (AMD EPYC).", "a search for a step's saddles with the learned potential PET-MAD (113 atoms): 1,466 s on 16 vCPUs (AMD EPYC).", "rev-vdW-DF2 search for a saddle and its ends in our DFT code, with the learned potential PET-MAD choosing the steps, 2 runs (113 atoms): 513 to 2,643 s each on 16 vCPUs (AMD EPYC).", "rev-vdW-DF2 relaxation of a slab in our DFT code (96 atoms): 58 s on 16 vCPUs (AMD EPYC).", "rev-vdW-DF2 single point on a slab in our DFT code, with a search for lower electronic states, 3 runs (96 to 113 atoms): 37 to 1,671 s each on 16 vCPUs (AMD EPYC, Intel Xeon).", "r²SCAN+rVV10 single point on a slab in our DFT code, with a search for lower electronic states, 2 runs (96 to 113 atoms): 276 to 309 s each on 16 vCPUs (AMD EPYC).", "optB88-vdW single point on a slab in our DFT code, with a search for lower electronic states, 2 runs (96 to 113 atoms): 70 to 316 s each on 16 vCPUs (AMD EPYC, Intel Xeon).", "RPBE single point on a slab in our DFT code, with a search for lower electronic states, 2 runs (96 to 113 atoms): 52 to 165 s each on 16 vCPUs (AMD EPYC, Intel Xeon).", "searches for saddles and their ends with a learned potential, and not DFT (113 atoms): 21 s on one shared H100.", "rev-vdW-DF2 force constants of an adsorbate by finite differences in our DFT code, 3 runs (113 atoms): 851 to 2,179 s each on 16 vCPUs (AMD EPYC, Intel Xeon)."]}